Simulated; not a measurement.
{"formula": "MgGe2Te3", "space_group": "Immm", "property": "band gap", "method": {"name": "HSE06, without phonons or spin–orbit coupling, but for the values that name the coupling", "program": "dft"}, "notes": ["HSE06's band edges were sought on its k-mesh, at points where the ground state's bands lie at or near their edges, and where its own levels pointed to a narrower gap. So a place that symmetry doesn't fix is usually taken from those bands, and is only rough.", "The change that spin–orbit coupling makes to the gap is from HSE06 made self-consistent with it.", "In our tests on 16 gaps under 4 eV, HSE06 with the coupling was 0.2 eV narrower than measured on average, and it can be 1 eV narrower in an ionic crystal.", "Coordinates of k are in the reciprocal axes of the conventional cell."], "structure": {"cell": {"a": 4.228, "b": 5.926, "c": 12.592}, "sites": [["Mg", "2a", 0, 0, 0], ["Ge", "4i", 0, 0, 0.3343], ["Te", "2d", 0.5, 0, 0.5], ["Te", "4j", 0.5, 0, 0.1662]], "relaxed_in": "r²SCAN+rVV10", "starting_structure": "a calculated one from the Alexandria database"}, "values": {"band_gap_eV": 0.45, "gap_type": "indirect", "valence_top_at": "zone-boundary point k = (0, 0, 1)", "conduction_bottom_at": "near k = (0.31, 0, 1)", "least_direct_gap_eV": 0.99, "least_direct_gap_at": "near k = (0.01, 0.59, 0.01)", "band_gap_with_spin_orbit_eV": 0.38, "least_direct_gap_with_spin_orbit_eV": 0.92}, "ground_state": {"method": "r²SCAN+rVV10", "program": "dft", "energy_above_hull_meV_per_atom": 61, "band_gap_eV": 0.3, "band_gap_with_spin_orbit_eV": 0.23, "magnetic_order": "none"}, "notes_on_the_results": {"on_the_method": {"known_error": "In our tests on 27 semiconductors to which it gave under 1 eV, HSE06 missed the measured gap by 0.2 eV on average."}}, "run_times": {"this_property": ["HSE06 single point with band energies, 4 runs (6 atoms): from 13 s (32 k-points, bands at 2 k-points) to 29 s (135 k-points, bands at 11 k-points) on 16 vCPUs (AMD EPYC), summing to 97 s.", "HSE06+SOC single point with band energies (6 atoms, 32 k-points, bands at 2 k-points): 89 s on 16 vCPUs (AMD EPYC).", "Together these used 50 vCPU-minutes."]}}